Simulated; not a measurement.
{"formula": "LiAg3Mn2O6", "space_group": "C2/m", "property": "band gap", "method": {"name": "HSE06, without phonons or spin–orbit coupling", "program": "dft", "known_error": "In our tests on 44 magnetic insulators of 3d metals, HSE06 missed the measured gap, mostly an edge of absorption, by 0.7 eV on average, and was usually too wide."}, "notes": ["Whether the gap is direct is judged in the zone of the magnetic cell, which is twice as large as the crystal's primitive cell and folds its bands.", "The remaining notes are on the crystal's structure and ground state.", "r²SCAN+U can choose the wrong magnetic order, or give one to a crystal that really has none."], "values": {"band_gap_eV": 2.03, "gap_type": "indirect", "least_direct_gap_eV": 2.37, "sizes_of_the_largest_moments_within_atomic_spheres_μB": {"Mn": 2.69}}, "structure": {"cell": {"a": 5.062, "b": 8.758, "c": 6.388, "beta": 105.38}, "sites": [["Li", "2a", 0, 0, 0], ["Ag", "2d", 0, 0.5, 0.5], ["Ag", "4h", 0, 0.1688, 0.5], ["Mn", "4g", 0, 0.3333, 0], ["O", "4i", 0.4132, 0, 0.1627], ["O", "8j", 0.1248, 0.1784, 0.838]], "relaxed_in": "r²SCAN+U (U = 1.7 eV on Mn)", "starting_structure": "a calculated one, made by putting other elements into a structure from the Materials Project or the Crystallography Open Database and relaxing it with the learned potential PET-OMat"}, "ground_state": {"method": "r²SCAN+U", "program": "dft", "energy_above_hull_meV_per_atom": 0, "band_gap_eV": 1.16, "magnetic_order": "antiferromagnetic"}, "run_times": {"this_property": ["HSE06 single point with band energies (24 atoms, 30 k-points, bands at 5 k-points, spin-polarised): 77 s on 16 vCPUs (Intel Xeon)."]}}